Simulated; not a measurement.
{"property": "core-level binding energies and their shifts (XPS)", "surface": "hydroxylated anatase TiO₂(001), with 4.7 terminal OH per nm²", "species": "SiH2I2 (diiodosilane), after a reaction on the surface. It is split into H2ISi (bonded to the surface's O) and I (bonded to the surface's Ti). Within the adsorbate 1 I–Si bond opened. Within the slab 1 O–H bond opened and 1 Ti–O and 1 O–H bonds formed.", "structure_from": "r²SCAN+rVV10 in our DFT code relaxed it, after a search with a learned potential. That search was for the whole adsorbate and met this product on the way, so other products may lie lower, and the barrier to it wasn't calculated. In that functional it lies at -1.28 eV from the clean slab and the free adsorbate.", "series": ["Core levels of the products of the adsorption of the disubstituted silanes, SiH2X2, on hydroxylated anatase TiO₂(001), with 4.7 terminal OH per nm², changing the group X", "Core levels of the products of the adsorption of SiH2I2 on hydroxylated crystalline oxides, changing the oxide"], "slab": "The slab was cut from the bulk crystal, with 4 trilayers, of which the lowest 2 are held. Split water has opened every third row of its Ti–O–Ti bridges, at places that were sought with the learned potential PET-MAD and ranked in r²SCAN+rVV10. Its back has the same ending, which is held too. Here its cell has 14 H, 78 O, 36 Ti, Si and 2 I in all, on 1.28 nm², which makes 0.78 of the added species per nm². The spacing of the opened rows is this cell's, and the slab leaves out the real clean face's reconstruction. One OH in six gives no hydrogen bond.", "definition": "A binding energy is the energy that takes one electron out of that atom's core shell, with the other electrons relaxed and the nuclei held, as in the main line of an X-ray photoelectron spectrum (XPS). It counts from the clean face's vacuum level, with the substrate's own lines held where they are on the clean face, as spectra are aligned in practice. A measured spectrum counts from the sample's Fermi level, and so lies several eV lower, so it's the distances between the lines here, the substrate's included, that compare with one. A shift is this line less the other, so that a positive one is a higher binding energy. Its initial-state part is the change in the depth of the shell's Kohn–Sham level without a hole, and its final-state part is the rest, which is negative where the hole is better screened. Satellites, multiplets and vibrations are left out.", "method": "Plane-wave PAW DFT in VASP 6.6.1, in r²SCAN, HSE06 and PBEsol, all on that one structure, with a cutoff of 450 eV, real-space projectors, Gaussian smearing of 0.05 eV, a shifted 2×2 mesh, and the Coulomb kernel cut off across the vacuum. The PAW files are H, O, Ti_sv, Si_GW and I. Each energy is the difference of two self-consistent total energies, with and without the hole (ΔSCF). The hole is spherical and has no spin, and the rest of the core is frozen. The runs have no spin. The electron leaves the slab. Our own classical correction turns the thin slab, with a hole in every cell, into a thick solid with one hole. It treats the hole as a charge in a layered dielectric (after Komsa and Pasquarello, Phys. Rev. Lett. 110, 095505, 2013), whose permittivity is the slab's own answer to a field in r²SCAN. With a hole the bands' fillings are held, with few or no empty bands, so VASP's warnings of too few bands and of their order are expected. The energy is minimised until a step gains under 3 meV, or for at most 16 steps (twice, if those still gain over 30), in PBEsol from the ground state's orbitals, and then in each other functional from the last one's. That aims at the state which grows out of the ground state, though where the hole pulls an empty level down, electrons can drift into it. HSE06 took one point of that mesh, plus r²SCAN's change from there to the whole mesh. Charges are Bader's, from critic2, and count the hole's own. They're only a rough guide to a shift, since a hole makes its atom's basin swell, and the border between two atoms of one element moves easily. So a species' gain of Bader electrons overstates what the hole draws from the slab, most of all where its atom is bonded to the surface. A bond here is a distance within about 0.4 Å of the sum of two covalent radii. For H that is 0.3 Å, so a line's fragment may be named without an H that bridges to the surface.", "scale": "The calculation gives only differences, so each functional is made to match one measured line of each element, which no shift depends on: Si 2p3/2 at 107.1 eV in SiH4 gas (our estimate from the 107.3 eV that Ozaki et al., 2016 give for Si 2p, which we take for the doublet's centre); I 3d5/2 at 627.56 eV in HI gas (as given by Beach, 1985); Ti 2p3/2 at 453.8 eV from the Fermi level in titanium (as given by the X-Ray Data Booklet), with HSE06 made to match r²SCAN on TiCl4 gas instead; O 1s at 539.9 eV in H2O gas (as given by Ozaki et al., 2016). ", "known_errors": "Our lab check was on OH, water and small molecules on oxides, half of them on TiO₂. r²SCAN missed 14 measured shifts between two lines of one element in one sample by 0.30 eV on average, or 11% of their mean size (HSE06 by 0.31 eV and PBEsol by 0.29 eV), and by 1.1 at most, and had the right sign in 14 of the 14 of 0.2 eV or more. It missed 4 distances between lines of unlike elements by 0.34 eV on average, or 0.16% (HSE06 by 0.26 eV and PBEsol by 0.53 eV), and by 0.5 at most. That met our own marks. It had no case like this one, with such a species on this sort of substrate, so these values' errors may be larger. A transition metal's own line in a compound is less sure: r²SCAN missed 6 measured shifts of Ti, Cr, Fe and Co between gases by 0.45 eV on average, or 18% (HSE06 by 0.30 eV). The scale of Ti is set in a metallic crystal, and carries over to other materials less well. On such scales r²SCAN's binding energies of gases were off from measurements by -0.1 to +0.1 eV for Sn, -1.2 to -0.3 eV for Ti, -1.1 to -0.3 eV for Cr, +0.3 to +0.4 eV for Fe and +0.2 to +0.9 eV for Co (at most 0.3%), and no other element was tested. A distance between such a line and another element's has that error too, and shifts between like compounds should be surer. On the molecules by which we chose the PAW files, r²SCAN's shifts differed on average from those of all-electron PySCF, whose whole core relaxes, by 0.18 eV for Si (7%; 6 molecules; 0.11 eV in the final-state part alone), 0.05 eV for I (1%; 3 molecules; 0.32 eV in the final-state part alone), 0.09 eV for Ti (3%; 3 molecules; 0.10 eV in the final-state part alone) and 0.03 eV for O (2%; 8 molecules; 0.05 eV in the final-state part alone). In tests on a few insulators and semiconductors, a line moved by 0.03 eV on average and 0.16 at most with the holes twice as far apart, at the same coverage (21 holes, in PBEsol); by 0.03 eV on average and 0.10 at most with a thicker slab (9 holes, in PBEsol); by 0.01 eV on average and 0.08 at most with a finer k-mesh (15 holes, in PBEsol); by 0.03 eV on average and 0.13 at most with a cutoff of 600 eV and exact projectors (9 holes, in r²SCAN). Between our thin slabs of one compound, the distance of the substrate's own lines from each other varies by up to about 0.4 eV (0.7 in SrTiO₃). No shift of a surface species from a free molecule was checked against measurements, and such a one also has the error of the face's vacuum level. The lines are for this coverage, and include the field of the species in the other cells. In three PBEsol tests outside metals, a quarter of the coverage moved a line by 0.14 to 0.37 eV, or 14 to 27% of the species' change to the vacuum level. A line also depends on its structure: bonds 0.02 Å shorter moved one molecule's Hf 4f by 0.22 eV.", "not_calculated": "The lines of 1 further sort of atom in or beside the species.", "substrate": {"about": "Its own lines are of a hole on one atom near the clean slab's middle, which is only 5 Å under its outermost atoms, moved by their initial-state shifts to the mean of that element's atoms there.", "binding_energy_eV": {"Ti 2p3/2": {"r²SCAN": 463.5, "HSE06": 463.84, "PBEsol": 463.03}, "O 1s": {"r²SCAN": 535.65, "HSE06": 535.76, "PBEsol": 535.69}}, "standard_deviation_of_those_atoms'_levels_in_r²SCAN_eV": {"Ti": 0.06, "O": 0.12}, "electronic_permittivity_in_the_slab's_middle_in_r²SCAN": 5.7, "change_of_the_vacuum_level_from_the_clean_face's_in_r²SCAN_eV": 0.01}, "lines": [{"line": "Si 2p3/2", "atom": "Si1", "which_is": "Si in H2ISi, bonded to 2 H and I, and to O of the surface", "atoms_like_it_with_itself": 1, "bond_lengths_ang": {"H": [1.47, 1.47], "I": [2.54], "surface O": [1.61]}, "height_over_the_clean_face's_outermost_heavy_atom_ang": 1.8, "binding_energy_eV": {"r²SCAN": 106.74, "HSE06": 106.84, "PBEsol": 106.62}, "shifts": [{"from": "free SiH2I2's Si bonded to 2 H and 2 I", "eV": {"r²SCAN": -1.29, "HSE06": -1.23, "PBEsol": -1.35}, "initial-state_part_in_r²SCAN_eV": -0.4, "final-state_part_in_r²SCAN_eV": -0.89}], "in_r²SCAN": {"bader_charge_without_and_with_the_hole_e": [2.67, 1.91], "species'_gain_of_bader_electrons_with_the_hole": 0.33, "correction_for_the_hole's_images_already_included_eV": 2.83}}, {"line": "I 3d5/2", "atom": "I2", "which_is": "I, bonded to Ti of the surface", "atoms_like_it_with_itself": 1, "bond_lengths_ang": {"surface Ti": [2.7]}, "height_over_the_clean_face's_outermost_heavy_atom_ang": 1.2, "binding_energy_eV": {"r²SCAN": 624.14, "HSE06": 624.21, "PBEsol": 624.19}, "shifts": [{"from": "free SiH2I2's I bonded to Si", "eV": {"r²SCAN": -2.5, "HSE06": -2.44, "PBEsol": -2.46}, "initial-state_part_in_r²SCAN_eV": -0.8, "final-state_part_in_r²SCAN_eV": -1.7}], "in_r²SCAN": {"bader_charge_without_and_with_the_hole_e": [-0.5, 0.12], "species'_gain_of_bader_electrons_with_the_hole": 0.33, "correction_for_the_hole's_images_already_included_eV": 2.67}}, {"line": "I 3d5/2", "atom": "I3", "which_is": "I in H2ISi, bonded to Si", "atoms_like_it_with_itself": 1, "bond_lengths_ang": {"Si": [2.54]}, "hydrogen_bonds": ["accepted from O, 2.63 Å from the H", "accepted from O, 2.91 Å from the H"], "height_over_the_clean_face's_outermost_heavy_atom_ang": 2.4, "binding_energy_eV": {"r²SCAN": 625.39, "HSE06": 625.43, "PBEsol": 625.39}, "shifts": [{"from": "free SiH2I2's I bonded to Si", "eV": {"r²SCAN": -1.25, "HSE06": -1.22, "PBEsol": -1.26}, "initial-state_part_in_r²SCAN_eV": -0.08, "final-state_part_in_r²SCAN_eV": -1.17}], "in_r²SCAN": {"bader_charge_without_and_with_the_hole_e": [-0.6, 0.11], "species'_gain_of_bader_electrons_with_the_hole": 0.18, "correction_for_the_hole's_images_already_included_eV": 2.92}}, {"line": "Ti 2p3/2", "atom": "Ti4", "which_is": "surface Ti bonded to 5 O, and to I of the species", "atoms_like_it_with_itself": 1, "bond_lengths_ang": {"O": [1.88, 1.92, 1.94, 1.95, 2.14], "species I": [2.7]}, "height_over_the_clean_face's_outermost_heavy_atom_ang": -1.5, "binding_energy_eV": {"r²SCAN": 463.06, "HSE06": 463.3, "PBEsol": 462.63}, "shifts": [{"from": "the substrate's own line", "eV": {"r²SCAN": -0.44, "HSE06": -0.55, "PBEsol": -0.4}, "initial-state_part_in_r²SCAN_eV": -0.27, "final-state_part_in_r²SCAN_eV": -0.17}], "in_r²SCAN": {"bader_charge_without_and_with_the_hole_e": [2.25, 2.0], "correction_for_the_hole's_images_already_included_eV": 2.53}}, {"line": "O 1s", "atom": "O5", "which_is": "surface O bonded to Ti, and to Si of the species", "atoms_like_it_with_itself": 1, "bond_lengths_ang": {"Ti": [1.87], "species Si": [1.61]}, "height_over_the_clean_face's_outermost_heavy_atom_ang": 0.4, "binding_energy_eV": {"r²SCAN": 536.08, "HSE06": 536.08, "PBEsol": 536.13}, "shifts": [{"from": "the substrate's own line", "eV": {"r²SCAN": 0.43, "HSE06": 0.33, "PBEsol": 0.44}, "initial-state_part_in_r²SCAN_eV": -0.44, "final-state_part_in_r²SCAN_eV": 0.87}], "in_r²SCAN": {"bader_charge_without_and_with_the_hole_e": [-1.44, -0.86], "correction_for_the_hole's_images_already_included_eV": 2.66}}, {"line": "O 1s", "atom": "O6", "which_is": "surface O bonded to 2 H and Ti", "atoms_like_it_with_itself": 1, "bond_lengths_ang": {"H": [0.97, 1.05], "Ti": [2.02]}, "hydrogen_bonds": ["donated to O, 1.41 Å from the H"], "height_over_the_clean_face's_outermost_heavy_atom_ang": 0.1, "binding_energy_eV": {"r²SCAN": 538.92, "HSE06": 539.03, "PBEsol": 538.77}, "shifts": [{"from": "the substrate's own line", "eV": {"r²SCAN": 3.27, "HSE06": 3.27, "PBEsol": 3.09}, "initial-state_part_in_r²SCAN_eV": 1.22, "final-state_part_in_r²SCAN_eV": 2.05}], "in_r²SCAN": {"bader_charge_without_and_with_the_hole_e": [-1.29, null], "correction_for_the_hole's_images_already_included_eV": 2.54}}, {"line": "Ti 2p3/2", "atom": "Ti7", "which_is": "surface Ti bonded to 6 O", "atoms_like_it_with_itself": 1, "bond_lengths_ang": {"O": [1.72, 1.87, 1.97, 1.99, 2.11, 2.53]}, "height_over_the_clean_face's_outermost_heavy_atom_ang": -1.5, "doubt": "Its energy was slow to settle, probably as electrons drifted into a level that the hole pulls down. So every functional's value may include some or all of that transfer, and a measured line may be split, or lie higher. ", "binding_energy_eV": {"r²SCAN": 462.89, "HSE06": 463.11, "PBEsol": 462.46}, "shifts": [{"from": "the substrate's own line", "eV": {"r²SCAN": -0.61, "HSE06": -0.73, "PBEsol": -0.57}, "initial-state_part_in_r²SCAN_eV": -0.73, "final-state_part_in_r²SCAN_eV": 0.12}], "in_r²SCAN": {"bader_charge_without_and_with_the_hole_e": [2.3, 2.09], "correction_for_the_hole's_images_already_included_eV": 2.51}}], "agreement_of_the_functionals": {"shifts_whose_sign_they_agree_on": 7, "shifts_whose_sign_they_disagree_on": 0, "their_mean_span": "0.12 eV, or 8% of the shifts' mean size"}, "clean_face's_top_atoms'_binding_energies_in_r²SCAN_eV": ["O bonded to H and Ti, 0.1 Å deep: 536.17", "O bonded to H and Ti, 0.1 Å deep: 536.97", "Ti bonded to 5 O, 1.7 Å deep: 463.21", "O bonded to 2 Ti, 0.9 Å deep: 535.73", "O bonded to 3 Ti, 1.9 Å deep: 535.79", "O bonded to 3 Ti, 3.5 Å deep: 535.63"], "structure": {"about": "In Å, with z along the outward normal. The atoms with lines are numbered, and the rest of the species and the slab's nearest atoms follow.", "cell_ang": [[11.325, 0.0, 0.0], [0.0, 11.325, 0.0], [0.0, 0.0, 24.0]], "atoms": ["Si1 0.00 0.00 0.00", "I2 -0.71 3.40 -0.59", "I3 0.55 -2.39 0.64", "Ti4 -0.73 3.69 -3.27", "O5 -0.76 -0.11 -1.42", "O6 -4.28 -0.80 -1.72", "Ti7 -0.74 0.05 -3.28", "H 1.30 0.68 -0.04", "H -0.89 0.41 1.10", "H -3.39 -0.70 -1.36", "H -4.48 -1.84 -1.76", "O -0.77 1.78 -3.35", "O -0.76 5.55 -2.96", "O 1.12 3.65 -3.82", "O -2.61 3.68 -3.82", "O 1.16 -0.16 -3.75", "O -2.64 -0.23 -3.77", "Ti -4.50 0.22 -3.45", "O -0.73 -0.32 -5.36", "O -0.73 3.69 -5.41", "H -0.42 -2.30 -1.80", "O -4.81 -3.20 -1.93", "O -0.72 -2.41 -2.72", "H -5.71 -3.28 -1.59", "O -8.25 -0.79 -1.82", "H 2.59 -3.58 -1.07", "O -4.47 1.88 -2.88", "O -6.34 -0.17 -3.73", "Ti -2.56 -0.24 -5.75", "Ti 1.14 -0.23 -5.71", "Ti -2.54 3.57 -5.78", "Ti 1.08 3.59 -5.79", "O 3.04 1.90 -2.77"]}, "run_times": ["the ground state of a slab in VASP, in PBEsol and then r²SCAN, with its answer to a field (131 atoms): 1,559 s on 16 vCPUs (AMD EPYC).", "the ground state of a slab in VASP, in PBEsol and then r²SCAN and then HSE06 (131 atoms): 3,911 s on 16 vCPUs (Intel Xeon).", "a core hole of a slab in VASP, in PBEsol and then r²SCAN, 7 runs (131 atoms): 786 to 1,186 s each on 16 vCPUs (AMD EPYC, Intel Xeon).", "a core hole of a slab in VASP, in PBEsol and then r²SCAN and then HSE06, 7 runs (131 atoms): 1,867 to 3,478 s each on 16 vCPUs (AMD EPYC, Intel Xeon)."]}